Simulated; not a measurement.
{"material": "amorphous La₀.₉Si₀.₁O₁.₅₅ on 4H-SiC", "family": "amorphous insulators on GaN and silicon carbide", "design": {"channel": "4H-SiC", "host": "La", "guest": "Si", "share": 0.1, "nitrogen": 0}, "what": "one cell of amorphous La₀.₉Si₀.₁O₁.₅₅", "formula": "La34O59Si4", "method": "Quenched from the melt with the learned potential PET-MAD, which also gave the vibrations, and relaxed with its cell in r²SCAN (our DFT code). The gap with vibrations is from one snapshot, so its difference from the gap at rest is noisy. A gap is at Γ. It passes over one filled level for every 20 anions, and up to as many empty ones that are spread over fewer than ten atoms. The optical permittivity is from r²SCAN in VASP.", "check_against_measurements": {"summary": "Barriers for holes were compared with 18 photoemission values from three groups, mostly of simple oxides on GaN. A change of insulator within one group's values was 0.63 eV off, against 1.03 eV for predicting no change, but among the metal oxides alone it was hardly better than predicting no change. Barriers for electrons failed the same check (1.6 eV off, no better than no change), and oxynitrides, the interface's own dipole and the other properties are unchecked.", "properties": {"barrier for holes": {"bar": "missed, with an error in a change of 0.63 eV, where 0.5 was allowed and predicting no change gives 1.03", "least_change_taken_as_resolved": "0.65 eV"}}, "failed": {"barrier for electrons": "an error in a change of 1.63 eV, against a bar of 0.50 and 1.60 for predicting no change"}}, "known_limit": "Against 12 measured cases on GaN and SiC, ten of this method's conduction edges were within about 0.8 eV, as often high as low. MgO's was about 3 eV too low, and that of an oxide of Al and Ti 1.5 eV too high. So a change in the barrier for electrons between insulators was no better than predicting none.", "caveats": ["By our own rule, a cell is partly crystallised if its cations' strongest Bragg peak is over half a perfect crystal's. Glassy ones have 0.15 to 0.4 of it, and some lie between.", "The hybrid's gaps of these glasses can miss those of real films by about 2 eV either way. Silica's is 9.9 eV against a measured 8.9 (Afanas'ev and Stesmans, 2000), and MgO's barriers on GaN are 2.3 eV for holes and 0.1 for electrons, against a measured 1.2 and 2.8 (Supardan and colleagues, 2019)."], "quench_ps": 14.1, "partly_crystallised": false, "density_g_cm3": 5.908, "optical_permittivity_zz": 4.108, "gap_ev": {"r2scan": 3.905, "hse06": 4.933, "dielectric_dependent_pbe0": 5.613, "dielectric_dependent_pbe0_with_vibrations": 5.348}, "cations": {"La": {"anions_around": 6.529, "median_bond_angstrom": 2.468}, "Si": {"anions_around": 4.0, "median_bond_angstrom": 1.627}}, "largest_force_left_ev_angstrom": 0.017, "structure_from_learned_potential": {"lattice_angstrom": [[11.713, 0.0, 0.0], [0.0, 11.713, 0.0], [0.0, 0.0, 11.713]], "sites_fractional": [["O", 0.9982, 0.5312, 0.8498], ["La", 0.9735, 0.1033, 0.8757], ["La", 0.2304, 0.2116, 0.2911], ["La", 0.9635, 0.7252, 0.8969], ["O", 0.3026, 0.555, 0.3443], ["O", 0.0317, 0.6024, 0.3489], ["O", 0.7181, 0.1117, 0.9043], ["La", 0.7047, 0.1496, 0.7003], ["O", 0.1724, 0.7677, 0.5668], ["La", 0.1897, 0.5485, 0.7477], ["O", 0.0388, 0.5395, 0.6033], ["Si", 0.7318, 0.4545, 0.1904], ["La", 0.6409, 0.7958, 0.715], ["O", 0.6612, 0.5685, 0.2261], ["O", 0.7433, 0.4709, 0.5555], ["O", 0.2077, 0.2801, 0.4966], ["O", 0.9696, 0.922, 0.9591], ["La", 0.5606, 0.4832, 0.7407], ["O", 0.679, 0.6223, 0.8054], ["O", 0.6479, 0.1074, 0.3584], ["O", 0.577, 0.2261, 0.5638], ["La", 0.8807, 0.6762, 0.2137], ["O", 0.8037, 0.7333, 0.0301], ["La", 0.9859, 0.7164, 0.5058], ["O", 0.1638, 0.7312, 0.8313], ["La", 0.3217, 0.7106, 0.9663], ["La", 0.183, 0.6778, 0.2283], ["O", 0.8381, 0.4508, 0.2861], ["O", 0.0938, 0.0766, 0.3454], ["La", 0.5214, 0.019, 0.9021], ["O", 0.8943, 0.0346, 0.7087], ["O", 0.0717, 0.3953, 0.2352], ["O", 0.8667, 0.8043, 0.6925], ["O", 0.9394, 0.2841, 0.0114], ["La", 0.2194, 0.2268, 0.7249], ["La", 0.7231, 0.3079, 0.971], ["Si", 0.9537, 0.3671, 0.2998], ["O", 0.6588, 0.3377, 0.1923], ["O", 0.4024, 0.1691, 0.3989], ["La", 0.4415, 0.4989, 0.2237], ["O", 0.909, 0.2479, 0.241], ["O", 0.2969, 0.5159, 0.5823], ["O", 0.3143, 0.7953, 0.3438], ["La", 0.5117, 0.163, 0.2113], ["La", 0.3743, 0.3735, 0.9555], ["La", 0.2583, 0.0359, 0.0231], ["La", 0.0719, 0.4558, 0.0186], ["O", 0.8845, 0.0877, 0.0959], ["O", 0.9425, 0.9331, 0.5141], ["La", 0.1458, 0.4679, 0.4508], ["O", 0.8493, 0.8789, 0.2086], ["O", 0.5788, 0.9927, 0.1161], ["O", 0.7914, 0.4819, 0.0697], ["O", 0.5643, 0.8645, 0.3819], ["O", 0.5684, 0.4351, 0.9494], ["La", 0.2298, 0.9015, 0.7271], ["La", 0.7616, 0.9336, 0.0339], ["Si", 0.8631, 0.9274, 0.6277], ["O", 0.6181, 0.8363, 0.906], ["O", 0.3514, 0.9083, 0.893], ["O", 0.5522, 0.007, 0.7108], ["O", 0.2656, 0.5346, 0.0696], ["O", 0.1649, 0.0774, 0.849], ["La", 0.7049, 0.2925, 0.4284], ["La", 0.6367, 0.6387, 0.9949], ["La", 0.8944, 0.4134, 0.6761], ["Si", 0.9595, 0.1993, 0.1197], ["O", 0.9695, 0.3474, 0.4338], ["O", 0.4076, 0.1652, 0.9819], ["O", 0.4661, 0.6907, 0.1142], ["O", 0.0309, 0.6499, 0.082], ["O", 0.7311, 0.9464, 0.5832], ["O", 0.8062, 0.7278, 0.4036], ["O", 0.0669, 0.8235, 0.3203], ["O", 0.5365, 0.436, 0.4038], ["O", 0.8244, 0.2246, 0.5646], ["La", 0.0095, 0.1534, 0.5279], ["La", 0.4102, 0.3356, 0.5253], ["La", 0.0348, 0.9481, 0.1785], ["La", 0.7506, 0.9303, 0.3722], ["O", 0.3909, 0.5722, 0.8396], ["O", 0.3379, 0.0511, 0.2101], ["O", 0.0243, 0.2541, 0.7103], ["O", 0.5456, 0.6565, 0.6], ["O", 0.0938, 0.1575, 0.1151], ["O", 0.2232, 0.848, 0.1062], ["La", 0.4484, 0.8628, 0.2177], ["La", 0.3628, 0.6955, 0.5097], ["O", 0.3667, 0.8951, 0.5736], ["La", 0.1976, 0.9304, 0.4377], ["O", 0.1691, 0.0513, 0.6073], ["La", 0.6596, 0.5998, 0.4459], ["La", 0.5039, 0.0295, 0.511], ["O", 0.4026, 0.3257, 0.7336], ["O", 0.3786, 0.3195, 0.1796], ["O", 0.1952, 0.3765, 0.8719], ["O", 0.7314, 0.3411, 0.7824]]}, "structure_after_r2scan": {"lattice_angstrom": [[11.861, 0.118, -0.115], [0.118, 11.55, 0.151], [-0.115, 0.151, 11.862]], "sites_fractional": [["O", 0.999, 0.5368, 0.8491], ["La", 0.978, 0.1032, 0.8686], ["La", 0.234, 0.2136, 0.2933], ["La", 0.9602, 0.73, 0.8987], ["O", 0.2967, 0.5349, 0.3453], ["O", 0.0323, 0.6056, 0.3483], ["O", 0.7069, 0.1156, 0.9068], ["La", 0.7026, 0.1532, 0.7031], ["O", 0.1796, 0.7622, 0.5731], ["La", 0.182, 0.5579, 0.7448], ["O", 0.0337, 0.5403, 0.6007], ["Si", 0.7291, 0.455, 0.1927], ["La", 0.6366, 0.7969, 0.7175], ["O", 0.6633, 0.5724, 0.2301], ["O", 0.7498, 0.4773, 0.5464], ["O", 0.2128, 0.276, 0.4997], ["O", 0.9668, 0.9233, 0.9533], ["La", 0.5491, 0.4858, 0.7455], ["O", 0.6718, 0.6214, 0.81], ["O", 0.6491, 0.1094, 0.3599], ["O", 0.5782, 0.2271, 0.5626], ["La", 0.88, 0.6715, 0.213], ["O", 0.8033, 0.7356, 0.0319], ["La", 0.9902, 0.7237, 0.501], ["O", 0.1594, 0.7376, 0.834], ["La", 0.3169, 0.7102, 0.9698], ["La", 0.1824, 0.6725, 0.2314], ["O", 0.8393, 0.4463, 0.2833], ["O", 0.1009, 0.0779, 0.3462], ["La", 0.519, 0.0208, 0.9032], ["O", 0.8867, 0.0311, 0.7086], ["O", 0.0691, 0.3981, 0.2293], ["O", 0.8623, 0.7999, 0.6883], ["O", 0.9431, 0.2905, 0.0002], ["La", 0.2197, 0.2326, 0.7243], ["La", 0.7237, 0.3101, 0.971], ["Si", 0.9551, 0.3609, 0.2909], ["O", 0.6537, 0.3403, 0.1976], ["O", 0.4031, 0.1653, 0.4021], ["La", 0.4428, 0.4966, 0.2283], ["O", 0.9119, 0.2459, 0.2263], ["O", 0.2918, 0.5085, 0.587], ["O", 0.3224, 0.7828, 0.3439], ["La", 0.5132, 0.1598, 0.212], ["La", 0.3734, 0.3734, 0.9584], ["La", 0.2585, 0.0365, 0.0253], ["La", 0.076, 0.4574, 0.0156], ["O", 0.8905, 0.0908, 0.0822], ["O", 0.9283, 0.938, 0.5116], ["La", 0.139, 0.4619, 0.4545], ["O", 0.856, 0.8821, 0.2093], ["O", 0.5827, 0.9876, 0.1204], ["O", 0.783, 0.483, 0.0716], ["O", 0.5729, 0.8521, 0.3808], ["O", 0.5636, 0.4335, 0.9497], ["La", 0.236, 0.9009, 0.7274], ["La", 0.7643, 0.9384, 0.0344], ["Si", 0.8538, 0.9269, 0.6258], ["O", 0.6205, 0.8395, 0.9052], ["O", 0.3522, 0.9083, 0.9002], ["O", 0.5504, 0.0113, 0.7138], ["O", 0.2651, 0.5322, 0.0685], ["O", 0.167, 0.0782, 0.8469], ["La", 0.7037, 0.3002, 0.4316], ["La", 0.6366, 0.6421, 0.996], ["La", 0.8894, 0.4173, 0.677], ["Si", 0.964, 0.2019, 0.1077], ["O", 0.9749, 0.3327, 0.4223], ["O", 0.405, 0.1647, 0.9866], ["O", 0.4646, 0.6867, 0.1142], ["O", 0.0304, 0.6489, 0.0847], ["O", 0.7223, 0.9479, 0.5815], ["O", 0.8108, 0.7281, 0.3998], ["O", 0.0784, 0.8274, 0.3299], ["O", 0.5355, 0.4459, 0.4098], ["O", 0.8233, 0.231, 0.5687], ["La", 0.0065, 0.1481, 0.5292], ["La", 0.41, 0.3353, 0.5252], ["La", 0.0379, 0.9501, 0.185], ["La", 0.7515, 0.9307, 0.3678], ["O", 0.3842, 0.5777, 0.8366], ["O", 0.341, 0.0465, 0.2145], ["O", 0.0259, 0.255, 0.7045], ["O", 0.5433, 0.6556, 0.6045], ["O", 0.0971, 0.1592, 0.1113], ["O", 0.2204, 0.8468, 0.1097], ["La", 0.4516, 0.8574, 0.2199], ["La", 0.3625, 0.6854, 0.5149], ["O", 0.3737, 0.892, 0.5737], ["La", 0.2131, 0.9321, 0.4365], ["O", 0.1651, 0.0434, 0.6061], ["La", 0.6581, 0.6142, 0.4455], ["La", 0.5128, 0.0259, 0.5127], ["O", 0.4057, 0.3205, 0.7334], ["O", 0.3819, 0.3179, 0.181], ["O", 0.1978, 0.3784, 0.8683], ["O", 0.7312, 0.3431, 0.7842]]}, "run_times": ["r²SCAN and HSE06 on the channel's crystal in our DFT code (8 atoms): 8 s on 16 vCPUs (Intel Xeon).", "melt, quench and vibrations of the glass with PET-MAD, 6 runs (97 atoms): 786 to 857 s each on 4 vCPUs (Intel Xeon).", "r²SCAN relaxation of the glass in our DFT code, 6 runs (97 atoms): 129 to 767 s each on 16 vCPUs (AMD EPYC, Intel Xeon).", "levels of the glass in our DFT code, once with HSE06 and twice with dielectric-dependent PBE0, 6 runs (97 atoms): 252 to 488 s each on 16 vCPUs (AMD EPYC, Intel Xeon).", "melt and quench of the insulator on the channel with PET-MAD, 10 runs (264 atoms): 688 to 2,814 s each on 16 vCPUs (AMD EPYC, Intel Xeon).", "r²SCAN relaxation of the stack in our DFT code, 10 runs (360 atoms): 209 to 677 s each on 16 vCPUs (Intel Xeon)."]}